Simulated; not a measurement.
{"formula": "Cs2PdSb2", "space_group": "Cmcm", "property": "infrared spectrum", "method": {"name": "r²SCAN+rVV10, from the harmonic vibrations at Γ and the Born charges, with the response to a field in r²SCAN", "program": "dft", "known_error": "In our tests of r²SCAN on 200 measured infrared and Raman lines of 41 crystals, half of the frequencies were within 1.6% and nine in ten within 7%, soft ones worst, but no intensity was compared with a measurement."}, "notes": ["By symmetry, the optical modes are 4Ag + 4B1g + B2g + 3B3g, seen in Raman spectra alone; 4B1u + 5B2u + 4B3u, seen in infrared spectra alone; and 2Au, seen in neither.", "Only a few kinds of bond are examined in naming a mode's motion, so it may also stretch others.", "The lines are at their harmonic, transverse frequencies. Stability away from Γ wasn't calculated. Intensities are areas, averaged over directions and for a mole of the formula as it's written. A relative one has the largest as 100, and is null where symmetry forbids the line. Brackets give the direction of the field that is absorbed. Only the main shares of the kinetic energy are given.", "The values leave out spin–orbit coupling.", "The remaining notes are on the crystal's structure and ground state.", "Without spin–orbit coupling, a narrow gap in r²SCAN+rVV10 of a compound of Sb, Te, Hg or Tl can be too wide as well as too narrow."], "values": {"infrared_active_lines": 13, "strongest_line_cm-1": 130, "its_intensity_km_per_mol": 32.7, "total_intensity_km_per_mol": 214, "highest_polar_longitudinal_frequency_cm-1": 228, "lines": [{"frequency_cm-1": 35, "symmetry": "B1g", "relative_intensity": null, "raman_active": true, "kinetic_energy": "Sb 51%, Cs 49%"}, {"frequency_cm-1": 37, "symmetry": "B3u (∥ a)", "relative_intensity": 49, "raman_active": false, "kinetic_energy": "Sb 41%, Pd 33%, Cs 26%"}, {"frequency_cm-1": 39, "symmetry": "B1g", "relative_intensity": null, "raman_active": true, "kinetic_energy": "Cs 58%, Sb 42%"}, {"frequency_cm-1": 40, "symmetry": "Au", "relative_intensity": null, "raman_active": false, "kinetic_energy": "Pd 54%, Sb 46%"}, {"frequency_cm-1": 42, "symmetry": "B1u (∥ c)", "relative_intensity": 35, "raman_active": false, "kinetic_energy": "Cs 88%"}, {"frequency_cm-1": 44, "symmetry": "B3g", "relative_intensity": null, "raman_active": true, "kinetic_energy": "Cs 100%"}, {"frequency_cm-1": 47, "symmetry": "Ag", "relative_intensity": null, "raman_active": true, "kinetic_energy": "Cs 98%"}, {"frequency_cm-1": 48, "symmetry": "B2u (∥ b)", "relative_intensity": 23, "raman_active": false, "kinetic_energy": "Cs 86%"}, {"frequency_cm-1": 56, "symmetry": "B3u (∥ a)", "relative_intensity": 63, "raman_active": false, "kinetic_energy": "Cs 50%, Sb 49%"}, {"frequency_cm-1": 60, "symmetry": "B3g", "relative_intensity": null, "raman_active": true, "kinetic_energy": "Cs 93%"}, {"frequency_cm-1": 64, "symmetry": "B1u (∥ c)", "relative_intensity": 65, "raman_active": false, "kinetic_energy": "Pd 41%, Sb 30%, Cs 28%"}, {"frequency_cm-1": 68, "symmetry": "Ag", "relative_intensity": null, "raman_active": true, "kinetic_energy": "Cs 96%"}, {"frequency_cm-1": 68, "symmetry": "B3u (∥ a)", "relative_intensity": 27, "raman_active": false, "kinetic_energy": "Cs 80%, Sb 17%"}, {"frequency_cm-1": 69, "symmetry": "B2u (∥ b)", "relative_intensity": 66, "raman_active": false, "kinetic_energy": "Sb 38%, Pd 35%, Cs 28%"}, {"frequency_cm-1": 69, "symmetry": "B1g", "relative_intensity": null, "raman_active": true, "kinetic_energy": "Cs 91%"}, {"frequency_cm-1": 77, "symmetry": "B1u (∥ c)", "relative_intensity": 54, "raman_active": false, "kinetic_energy": "Pd 59%, Cs 40%"}, {"frequency_cm-1": 88, "symmetry": "B2u (∥ b)", "relative_intensity": 68, "raman_active": false, "kinetic_energy": "Pd 56%, Cs 43%"}, {"frequency_cm-1": 98, "symmetry": "Ag", "relative_intensity": null, "raman_active": true, "kinetic_energy": "Sb 94%"}, {"frequency_cm-1": 107, "symmetry": "B2g", "relative_intensity": null, "raman_active": true, "kinetic_energy": "Sb 100%"}, {"frequency_cm-1": 117, "symmetry": "B3g", "relative_intensity": null, "raman_active": true, "kinetic_energy": "Sb 92%"}, {"frequency_cm-1": 125, "symmetry": "B1g", "relative_intensity": null, "raman_active": true, "kinetic_energy": "Sb 98%", "motion": "stretches Pd–Sb"}, {"frequency_cm-1": 127, "symmetry": "Au", "relative_intensity": null, "raman_active": false, "kinetic_energy": "Sb 54%, Pd 46%", "motion": "stretches Pd–Sb"}, {"frequency_cm-1": 130, "symmetry": "B3u (∥ a)", "relative_intensity": 100, "raman_active": false, "kinetic_energy": "Sb 54%, Pd 46%", "motion": "stretches Pd–Sb"}, {"frequency_cm-1": 150, "symmetry": "B2u (∥ b)", "relative_intensity": 31, "raman_active": false, "kinetic_energy": "Sb 70%, Pd 30%", "motion": "stretches Sb–Sb"}, {"frequency_cm-1": 203, "symmetry": "B1u (∥ c)", "relative_intensity": 11, "raman_active": false, "kinetic_energy": "Pd 78%, Sb 22%", "motion": "stretches Pd–Sb"}, {"frequency_cm-1": 204, "symmetry": "Ag", "relative_intensity": null, "raman_active": true, "kinetic_energy": "Sb 100%", "motion": "stretches Sb–Sb"}, {"frequency_cm-1": 226, "symmetry": "B2u (∥ b)", "relative_intensity": 62, "raman_active": false, "kinetic_energy": "Pd 52%, Sb 48%", "motion": "stretches Pd–Sb"}]}, "structure": {"cell": {"a": 7.532, "b": 15.06, "c": 6.772}, "sites": [["Cs", "4c", 0, 0.1988, 0.25], ["Cs", "4c", 0, 0.6036, 0.25], ["Pd", "4a", 0, 0, 0], ["Sb", "8g", 0.1851, 0.8992, 0.25]], "relaxed_in": "r²SCAN+rVV10", "starting_structure": "a calculated one from the Materials Project"}, "ground_state": {"method": "r²SCAN+rVV10", "program": "dft", "energy_above_hull_meV_per_atom": 0, "magnetic_order": "none"}, "notes_on_the_results": {"notes": ["The Born charges, as means over directions and each element's atoms, are 1.35 for Cs, −0.44 for Pd and −1.13 for Sb. A line's dipole needn't follow from the mean Born charges, since their principal values run from 0.80 to 1.80 for Cs, from −1.25 to 0.52 for Pd and from −2.37 to −0.27 for Sb."]}, "run_times": {"this_property": ["r²SCAN+rVV10 finite-difference Γ-point phonons with their ground state (10 atoms, 72 k-points): 79 s on 16 vCPUs (Intel Xeon).", "r²SCAN DFPT permittivity and Born charges with their ground state (10 atoms, 72 k-points, 7×7×7 k-mesh for the density and further k-points of its own for the field's response): 90 s on 16 vCPUs (AMD EPYC).", "Together these used 45 vCPU-minutes."]}}